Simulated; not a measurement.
{"material": "amorphous Si₅₉B₃₂Al₉ oxynitride with 6% N", "family": "silicate glasses and oxynitrides", "design": {"base": "Si", "second": "B", "second_percent": 32, "third": "Al", "third_percent": 9, "fourth": null, "fourth_percent": 0, "nitrogen": 6}, "nominal_atomic_percent": {"Al": 3.28, "B": 11.67, "N": 3.81, "O": 59.73, "Si": 21.51}, "method": "One cell of this glass, which learned potentials quenched from the melt and DFT then relaxed. One cell's values scatter about the glass's. Springs kept the hot anions from pairing. So fast a quench leaves more disorder than a real glass has, and the composition may really crystallise or unmix. VASP then calculated the cells in r²SCAN+rVV10 at one k-point, without spin. A cell counts as relaxed if no force is over 0.15 eV/Å. A learned potential proposes how the ions follow a strain or a field, and directions in which it slides are pinned. That can leave one cell's modulus a fifth too high. The moduli are Voigt's averages, an upper bound. Neighbours are counted within 1.32 times the cation's usual distance to its three nearest anions, and their means are over the cations. The mean bond length averages each kind of bond's median. The formation energy is from the elements' crystals and molecules, whose runs had their own cutoff and k-meshes, with no correction. The electrons' responses are plain r²SCAN's. The spectrum is of independent electrons on a finer mesh, with the empty bands raised by HSE06's shift. Tauc's line is fitted where α is 30,000 to 200,000 per cm, and no gap is given where it ends well below the cells' lowest transitions. The index is at 633 nm, from ε∞ in a finite field, with that spectrum's dispersion.", "check_against_measurements": {"summary": "Against measurements on dense films and bulk glasses of oxides and oxynitrides, this method's mean error, and its root-mean-square error in a change, were: density 1% low and 5% (45 cases); Young's modulus 18% low and 21% (29 cases); index 1% high and 3% (34 cases); dielectric constant κ 3% low and 37% (76 cases); Tauc gap 13% low and 23% (31 cases, and 1 with no value). Over amorphous materials of all sorts, they were 1% high and 2% for 50 bond lengths, and 1% high and 13% for 53 coordination numbers. No formation energy or thermal conductivity was compared.", "properties": {"density": {"bar": "met", "least_change_taken_as_resolved": "12%"}, "Young's modulus": {"bar": "missed, with an error in a change of 21% (23% among films), against a bar of 11% and 64% for predicting no change", "least_change_taken_as_resolved": "26%"}, "refractive index": {"bar": "missed, with an error in a change of 4.1% among films, against a bar of 3.5% and 19% for predicting no change", "least_change_taken_as_resolved": "7%"}, "dielectric constant κ": {"bar": "missed, with an error in a change of 37% (45% among films), against a bar of 15% and 90% for predicting no change", "least_change_taken_as_resolved": "57%"}, "Tauc gap": {"bar": "missed, with an error in a change of 23%, against a bar of 9% and 39% for predicting no change", "least_change_taken_as_resolved": "26%"}, "mean bond length": {"bar": "missed, with an error in a change of 2.7% among films, against a bar of 2% and 22% for predicting no change", "least_change_taken_as_resolved": "4%"}, "mean coordination number": {"bar": "missed, with an error in a change of 13% (15% among films), against a bar of 10% and 69% for predicting no change", "least_change_taken_as_resolved": "17%"}}}, "caution": "Some of these results are doubtful; see the notes after them.", "atoms_in_the_cell": {"Al": 3, "B": 11, "N": 4, "O": 57, "Si": 21}, "density_g_per_cm3": 2.229, "youngs_modulus_gpa": 60.064, "mean_coordination": 3.686, "mean_bond_length_angstrom": 1.577, "formation_energy_ev_per_atom": -2.69, "static_dielectric_constant": 4.036, "refractive_index": 1.511, "tauc_gap_ev": 6.383, "bulk_modulus_gpa": 42.484, "shear_modulus_gpa": 23.753, "electronic_dielectric_constant": 2.256, "hse06_gap_between_levels_at_gamma_ev": 5.323, "failures": [], "structure_from_the_learned_potential": {"cubic_cell_side_angstrom": 10.976, "positions_angstrom": {"Al": [[0.962, 1.93, 3.069], [4.474, 9.284, 3.362], [5.669, 4.249, 8.846]], "B": [[1.866, 7.471, 10.213], [1.548, 3.504, 7.185], [1.061, 6.713, 4.271], [2.018, 10.365, 4.191], [8.96, 8.425, 6.288], [8.796, 4.738, 6.01], [2.879, 7.137, 5.809], [6.319, 10.643, 3.953], [10.569, 10.743, 4.029], [8.562, 0.38, 4.93], [0.662, 8.227, 6.362]], "N": [[1.485, 7.359, 5.515], [6.52, 0.829, 0.587], [9.851, 4.884, 9.803], [5.025, 0.066, 3.52]], "O": [[9.114, 1.353, 5.725], [9.202, 5.281, 7.196], [0.584, 3.539, 3.574], [4.419, 5.34, 8.514], [1.302, 2.618, 9.944], [1.299, 9.168, 7.147], [5.508, 0.317, 9.044], [10.263, 6.522, 1.02], [9.506, 2.834, 7.968], [10.279, 8.149, 6.394], [0.715, 10.0, 4.334], [1.322, 6.237, 10.332], [5.735, 3.431, 1.434], [1.1, 8.474, 9.672], [7.886, 5.7, 0.618], [3.355, 7.277, 7.082], [5.911, 6.553, 6.729], [4.181, 1.871, 5.45], [9.202, 4.847, 2.75], [0.682, 4.449, 7.648], [1.202, 0.083, 9.037], [1.502, 1.84, 1.457], [5.189, 2.89, 7.579], [6.326, 6.525, 4.134], [3.175, 7.677, 10.576], [7.5, 4.762, 5.632], [3.324, 1.621, 8.764], [7.603, 9.984, 9.678], [3.765, 6.703, 4.842], [2.757, 3.849, 6.616], [9.739, 0.117, 8.11], [7.239, 0.427, 4.572], [4.069, 5.196, 2.59], [7.557, 0.836, 7.691], [5.498, 2.811, 9.93], [3.209, 3.629, 0.629], [8.248, 7.424, 2.616], [10.834, 6.107, 4.197], [10.606, 0.89, 3.33], [2.335, 0.779, 3.904], [3.311, 9.626, 8.884], [4.227, 7.828, 2.502], [8.26, 7.861, 5.247], [7.199, 4.884, 9.148], [6.406, 9.166, 3.77], [9.343, 10.308, 4.506], [3.831, 2.617, 3.005], [9.681, 4.058, 5.236], [8.225, 9.14, 7.211], [5.208, 7.838, 8.874], [2.999, 9.482, 4.286], [0.629, 4.264, 0.818], [5.022, 4.408, 5.414], [1.882, 6.608, 3.169], [7.915, 3.169, 10.969], [5.209, 9.497, 10.848], [1.249, 2.166, 7.371]], "Si": [[6.279, 10.679, 10.405], [3.974, 1.318, 3.934], [0.028, 5.508, 10.955], [4.219, 3.746, 1.898], [8.885, 6.147, 1.813], [6.515, 2.434, 0.392], [6.143, 5.596, 5.459], [1.715, 1.566, 8.81], [4.225, 3.279, 6.224], [1.671, 3.078, 0.483], [10.374, 4.577, 3.867], [1.708, 9.578, 8.647], [10.102, 4.355, 8.182], [4.715, 6.752, 7.799], [8.244, 10.38, 8.258], [4.887, 1.734, 8.813], [3.508, 6.578, 3.208], [4.233, 8.69, 9.842], [8.21, 4.665, 10.377], [9.065, 1.426, 7.349], [7.371, 7.757, 3.932]]}}, "structure_relaxed_by_dft": {"cubic_cell_side_angstrom": 10.94, "positions_angstrom": {"Al": [[0.963, 1.916, 3.058], [4.47, 9.259, 3.337], [5.655, 4.228, 8.816]], "B": [[1.871, 7.424, 10.173], [1.544, 3.494, 7.152], [1.044, 6.696, 4.26], [2.016, 10.314, 4.188], [8.919, 8.401, 6.277], [8.771, 4.727, 5.987], [2.867, 7.126, 5.787], [6.294, 10.627, 3.914], [10.531, 10.696, 4.025], [8.525, 0.386, 4.917], [0.658, 8.205, 6.337]], "N": [[1.474, 7.335, 5.499], [6.502, 0.827, 0.617], [9.825, 4.884, 9.775], [5.011, 0.082, 3.468]], "O": [[9.085, 1.349, 5.719], [9.182, 5.297, 7.162], [0.602, 3.527, 3.568], [4.403, 5.315, 8.49], [1.274, 2.626, 9.9], [1.3, 9.16, 7.11], [5.486, 0.297, 9.033], [10.242, 6.508, 1.03], [9.459, 2.853, 7.944], [10.239, 8.141, 6.382], [0.713, 9.945, 4.321], [1.334, 6.188, 10.3], [5.722, 3.438, 1.43], [1.1, 8.421, 9.625], [7.854, 5.698, 0.612], [3.342, 7.257, 7.064], [5.887, 6.525, 6.693], [4.171, 1.835, 5.433], [9.161, 4.822, 2.737], [0.689, 4.443, 7.621], [1.204, 0.078, 9.026], [1.496, 1.811, 1.443], [5.174, 2.874, 7.555], [6.305, 6.497, 4.098], [3.18, 7.633, 10.543], [7.476, 4.737, 5.608], [3.309, 1.629, 8.749], [7.595, 9.951, 9.677], [3.754, 6.687, 4.816], [2.751, 3.826, 6.574], [9.711, 0.132, 8.103], [7.208, 0.441, 4.548], [4.053, 5.19, 2.57], [7.521, 0.848, 7.689], [5.497, 2.796, 9.903], [3.193, 3.612, 0.61], [8.234, 7.416, 2.607], [10.779, 6.089, 4.184], [10.568, 0.887, 3.334], [2.322, 0.771, 3.885], [3.309, 9.588, 8.865], [4.2, 7.82, 2.463], [8.211, 7.835, 5.241], [7.185, 4.866, 9.105], [6.375, 9.139, 3.752], [9.303, 10.267, 4.505], [3.8, 2.626, 2.995], [9.658, 4.033, 5.222], [8.184, 9.122, 7.198], [5.213, 7.811, 8.844], [3.016, 9.451, 4.29], [0.611, 4.239, 0.843], [5.008, 4.374, 5.372], [1.862, 6.591, 3.151], [7.905, 3.162, 10.938], [5.197, 9.456, 10.843], [1.238, 2.151, 7.335]], "Si": [[6.266, 10.639, 10.403], [3.953, 1.317, 3.906], [0.034, 5.486, 10.931], [4.202, 3.746, 1.88], [8.858, 6.134, 1.809], [6.507, 2.429, 0.401], [6.121, 5.568, 5.422], [1.7, 1.562, 8.781], [4.217, 3.253, 6.193], [1.654, 3.061, 0.479], [10.34, 4.553, 3.851], [1.706, 9.541, 8.616], [10.075, 4.37, 8.155], [4.702, 6.726, 7.774], [8.216, 10.353, 8.25], [4.874, 1.719, 8.795], [3.489, 6.572, 3.181], [4.237, 8.653, 9.821], [8.189, 4.66, 10.341], [9.031, 1.438, 7.339], [7.341, 7.739, 3.916]]}}, "notes_on_the_results": {"known_limit": "Over the 6 cells of amorphous Si₅₉B₃₂Al₉ oxynitride with 6% N, 7 of the 69 B atoms have only two neighbours. The learned potential's fast quench often leaves such atoms, so boron's coordination here, and the properties that depend on it, needn't be a real glass's."}, "run_times": ["melt and quench on the learned potential PET-MAD-S 1.6 (with VASP's single points, to correct its pressure), 6 runs (96 to 101 atoms): 6,522 to 7,280 s each on 4 vCPUs (AMD EPYC).", "r²SCAN+rVV10 relaxation in VASP, 6 runs (96 to 101 atoms): 313 to 980 s each on 16 vCPUs (AMD EPYC, Intel Xeon).", "r²SCAN response to a field in VASP, 4 runs (96 to 101 atoms): 774 to 1,510 s each on 16 vCPUs (AMD EPYC, Intel Xeon).", "r²SCAN response to a field in VASP (again, by damped steps, as the Born charges had missed their sum rule), 2 runs (96 to 99 atoms): 952 to 3,170 s each on 16 vCPUs (AMD EPYC, Intel Xeon).", "r²SCAN+rVV10 force constants in VASP, 4 runs (96 to 101 atoms): 560 to 815 s each on 16 vCPUs (AMD EPYC).", "r²SCAN+rVV10 elastic constants in VASP, 6 runs (96 to 101 atoms): 659 to 954 s each on 16 vCPUs (AMD EPYC, Intel Xeon).", "HSE06 levels in VASP, 4 runs (96 to 101 atoms): 88 to 430 s each on 16 vCPUs (AMD EPYC, Intel Xeon).", "r²SCAN optical spectrum in VASP, 4 runs (96 to 101 atoms): 338 to 856 s each on 16 vCPUs (AMD EPYC, Intel Xeon)."]}